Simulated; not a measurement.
{"formula": "Cu3NbSe4", "space_group": "P-43m", "property": "surface energy and band edges", "of": {"face": "(1 0 0)", "termination": "half a plane of Cu, with 2 Se at 1.42 Å beneath it as cut"}, "method": {"name": "r²SCAN on a slab, with HSE06 for the band edges that are marked so", "program": "dft", "known_error": "In our tests on ten faces, ionisation energies were on average 0.4 eV off in HSE06 and 0.8 in r²SCAN, and up to 1.1 and 1.7 too low (MgO), and seven faces' affinities 0.3 and 0.4 eV off on average, and up to 0.9 and 1.2; the surface energy is untested."}, "notes": ["The band edges are the crystal's own, and leave out the face's states in the gap.", "The cut leaves half of one plane on each side, and a face that ends in a whole plane can have very different values.", "The cut breaks 6.2 Cu–Se (2.45 Å) bonds per nm², besides 3.1 Cu–Nb (2.83 Å) contacts, for the two new faces together.", "The slab is bare and stoichiometric. A learned potential (PET-OMat) chose its cut and starting positions, from which r²SCAN relaxed it, with its middle held. A reconstruction may have been missed.", "The remaining notes are on the crystal's structure and ground state.", "r²SCAN puts Cu's and Ag's filled d levels too high, so such a compound's gap is typically 0.6 to 1.1 eV too narrow, and can close."], "structure": {"cell": {"a": 5.663}, "sites": [["Cu", "3c", 0, 0.5, 0.5], ["Nb", "1b", 0.5, 0.5, 0.5], ["Se", "4e", 0.2505, 0.2505, 0.2505]], "relaxed_in": "r²SCAN", "starting_structure": "a calculated one from the Materials Project", "slab": {"atoms": 64, "thickness_A": 22.7, "surface_cell": {"a": 8.01, "b": 8.01, "gamma": 90.0}}}, "values": {"surface_energy_J_per_m2": 0.46, "ionisation_energy_eV": 4.7, "electron_affinity_eV": 3.17, "ionisation_energy_hse06_eV": 5.12, "electron_affinity_hse06_eV": 2.92, "gap_at_face_eV": 1.42, "empty_surface_states_below_conduction_bottom_eV": 0.12, "tensile_surface_stress_averaged_over_directions_N_per_m": 0.0, "outer_atoms_move_out_from_slab_middle_A": {"Cu": -0.32}}, "ground_state": {"method": "r²SCAN", "program": "dft", "energy_above_hull_meV_per_atom": 0, "magnetic_order": "none"}, "run_times": {"this_property": ["The learned potential PET-OMat, first guess at the structure, which DFT may not use (8 atoms): 7 s on 4 vCPUs (Intel Xeon).", "The learned potential PET-OMat, screening and relaxations of candidate slabs, 3 runs (at most 128 atoms): from 54 s (1 face) to 3.0 min (8 faces) on 16 vCPUs, summing to 5.2 min.", "r²SCAN relaxation in a fixed cell (48 atoms, 4 k-points, cell with vacuum, 4 steps): 89 s on 4 vCPUs (Intel Xeon 6975P-C).", "r²SCAN single point (48 atoms, 9 k-points, cell with vacuum): 23 s on 16 vCPUs (AMD EPYC).", "r²SCAN single point, 3 runs: from 12 s (8 atoms, 72 k-points) to 82 s (8 atoms, 980 k-points) on 4 vCPUs (Intel Xeon), summing to 1.8 min.", "r²SCAN relaxation in a fixed cell, 6 runs (cell with vacuum): from 16 s (24 atoms, 6 k-points, 4 steps) to 57 s (48 atoms, 25 k-points, 5 steps) on 16 vCPUs (AMD EPYC), summing to 3.0 min.", "r²SCAN single point, 6 runs (cell with vacuum): from 28 s (40 atoms, 12 k-points) to 75 s (48 atoms, 49 k-points) on 16 vCPUs (AMD EPYC), summing to 4.3 min.", "r²SCAN single point, 5 runs: from 10 s (8 atoms, 72 k-points) to 61 s (24 atoms, 12 k-points, cell with vacuum) on 4 vCPUs (AMD EPYC), summing to 2.9 min.", "r²SCAN single point with band energies, 3 runs (cell with vacuum): from 59 s (64 atoms, 9 k-points, bands at 10 k-points) to 87 s (40 atoms, 12 k-points, bands at 29 k-points) on 16 vCPUs (AMD EPYC), summing to 3.8 min.", "r²SCAN single point with band energies (8 atoms, 54 k-points, bands at 1 k-point): 6 s on 4 vCPUs (AMD EPYC).", "HSE06 single point with band energies (8 atoms, 54 k-points, bands at 2 k-points): 17 s on 16 vCPUs (AMD EPYC).", "HSE06 single point, 3 runs (cell with vacuum): from 68 s (24 atoms, 6 k-points) to 2.2 min (32 atoms, 9 k-points) on 16 vCPUs (AMD EPYC), summing to 5.3 min.", "Together these used 6.4 vCPU-hours.", "These runs were for 3 cuts of its faces together."]}}